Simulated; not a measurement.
{"formula": "HfTiAu4", "space_group": "P4/mmm", "property": "plasma frequency and Fermi velocity", "method": {"name": "r²SCAN", "program": "The DFT code and BoltzTraP2 26.3.1", "known_error": "In our tests on 28 metals, its plasma frequencies missed the measured ones by 13% in the median and were mostly too high, most of all in the magnets Fe and FeSn, at 1.7 and 2.6 times the measured."}, "notes": ["BoltzTraP2 interpolated the bands from 192 irreducible k-points. The sums over the Fermi surface are at 300 K, without spin–orbit coupling. The plasma frequency is Drude's, unscreened. All electrons are taken to have one mean free path λ, which isn't calculated. Correlations that make electrons heavier are left out.", "These are the figures of the magnetic order that is given, and can change much with that order.", "The remaining notes are on the crystal's structure and ground state.", "r²SCAN can give a metal moments that are too large, or that the real one lacks, and can choose the wrong order."], "caution": "The crystal's structure or ground state is in some doubt; see the notes after the results.", "values": {"plasma_frequency_eV": 2.76, "rms_fermi_velocity_1e5_m_per_s": 3.52, "resistivity_times_mean_free_path_1e-16_ohm_m2": 25.6, "lowest_plasma_frequency_eV": 1.34, "highest_plasma_frequency_eV": 3.25, "resistivity_times_mean_free_path_along_best_axis_1e-16_ohm_m2": 18.8, "resistivity_times_mean_free_path_along_worst_axis_1e-16_ohm_m2": 93.3, "spin_polarisation_of_current_percent": -11}, "structure": {"cell": {"a": 3.506, "c": 8.623}, "sites": [["Hf", "1a", 0, 0, 0], ["Ti", "1d", 0.5, 0.5, 0.5], ["Au", "2g", 0, 0, 0.3377], ["Au", "2h", 0.5, 0.5, 0.1698]], "relaxed_in": "r²SCAN", "starting_structure": "a calculated one from the Alexandria database"}, "ground_state": {"method": "r²SCAN", "program": "dft", "energy_above_hull_meV_per_atom": 4, "magnetic_order": "ferromagnetic", "kind_of_order_is_decided_in_this_method": false}, "notes_on_the_results": {"notes": ["The plasma frequency is 3.25 eV in the ab plane and 1.34 along c, with a root mean square of 2.76.", "The resistivity times λ is 18.8 × 10⁻¹⁶ Ω m² in the ab plane and 93.3 along c, with a harmonic mean of 25.6.", "The mean plasma frequency is 1.84 eV for the majority spin and 2.06 eV for the minority spin, which add in squares. In these sums the two spins have 0.24 and 0.18 states per eV and atom, with root-mean-square velocities of 3.08 and 4.05 × 10⁵ m/s. With one relaxation time, the current's spin polarisation is 11%, in favour of the minority spin.", "The remaining notes are on the crystal's structure and ground state.", "The magnetic order is undecided, since the lowest states are too close to rank with confidence."]}, "run_times": {"this_property": ["r²SCAN single point with band energies (6 atoms, 784 k-points, bands at 84 k-points, spin-polarised): 38 s on 4 vCPUs (AMD EPYC).", "r²SCAN single point with band energies, 2 runs (6 atoms, 784 k-points, spin-polarised): 12 s (bands at 192 k-points) and 25 s (bands at 320 k-points) on 16 vCPUs (AMD EPYC).", "BoltzTraP2, band interpolation and Boltzmann transport, 2 runs (6 atoms, 9 bands): 5 s (84 irreducible k-points) and 6 s (192 irreducible k-points) on 4 vCPUs (AMD EPYC).", "Together these used 13 vCPU-minutes."]}}